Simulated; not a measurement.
{"formula": "MgHg2Cd2Se5", "space_group": "I-4m2", "property": "surface energy and band edges", "of": {"face": "(0 0 1)", "terminations": ["half a plane of Hg, with Se at 1.55 Å and Hg at 3.11 Å beneath it as cut", "half a plane of Hg, with Se at 1.56 Å and Cd at 3.09 Å beneath it as cut"]}, "method": {"name": "r²SCAN+rVV10 on a slab, with HSE06 for the band edges that are marked so", "program": "dft", "known_error": "In our tests on ten faces, ionisation energies were on average 0.4 eV off in HSE06 and 0.8 in r²SCAN, and up to 1.1 and 1.7 too low (MgO), and seven faces' affinities 0.3 and 0.4 eV off on average, and up to 0.9 and 1.2; the surface energy is untested."}, "notes": ["The cut leaves half of one plane on each side, and a face that ends in a whole plane can have very different values.", "The cut breaks 10.8 Hg–Se (2.66 Å) bonds per nm², for the two new faces together.", "The slab's two sides differ, so its energy and stress are their means, and any pair of numbers is in the order of the terminations.", "The slab is bare and stoichiometric. A learned potential (PET-OMat) chose its cut and starting positions, from which r²SCAN+rVV10 relaxed it, with its middle held. A reconstruction may have been missed.", "The values leave out spin–orbit coupling.", "The remaining notes are on the crystal's structure and ground state.", "Without spin–orbit coupling, a narrow gap in r²SCAN+rVV10 of a compound of Sb, Te, Hg or Tl can be too wide as well as too narrow."], "caution": "Some of these results are doubtful; see the notes after them.", "values": {"mean_surface_energy_J_per_m2": 0.25, "ionisation_energy_eV": [5.51, 5.56], "electron_affinity_eV": [5.01, 5.06], "ionisation_energy_hse06_eV": [5.75, 5.81], "electron_affinity_hse06_eV": [4.78, 4.83], "mean_tensile_surface_stress_averaged_over_directions_N_per_m": 0.3, "outer_atoms_move_out_from_slab_middle_A": [{"Hg": -1.31}, {"Hg": -1.31}]}, "structure": {"cell": {"a": 4.307, "c": 30.334}, "sites": [["Mg", "2a", 0, 0, 0], ["Hg", "4e", 0, 0, 0.1987], ["Cd", "4e", 0, 0, 0.403], ["Se", "2c", 0, 0.5, 0.25], ["Se", "4f", 0, 0.5, 0.0463], ["Se", "4f", 0, 0.5, 0.6473]], "relaxed_in": "r²SCAN+rVV10", "starting_structure": "a calculated one, made by putting other elements into a structure from the Materials Project or the Crystallography Open Database and relaxing it with the learned potential PET-OMat", "slab": {"atoms": 40, "thickness_A": 30.3, "surface_cell": {"a": 6.09, "b": 6.09, "gamma": 90.0}}}, "ground_state": {"method": "r²SCAN+rVV10", "program": "dft", "energy_above_hull_meV_per_atom": 19, "magnetic_order": "none"}, "notes_on_the_results": {"notes": ["Relaxing moves Hg atoms by up to 1.3 Å, so the values are of a face that has rearranged, and may no longer end as it was cut."]}, "run_times": {"this_property": ["The learned potential PET-OMat, first guess at the structure, which DFT may not use (10 atoms): 9 s on 4 vCPUs (Intel Xeon).", "The learned potential PET-OMat, screening and relaxations of candidate slabs, 3 runs (at most 128 atoms): from 41 s (1 face) to 3.8 min (14 faces) on 16 vCPUs, summing to 5.2 min.", "r²SCAN+rVV10 single point, 11 runs: from 15 s (20 atoms, 25 k-points, cell with vacuum) to 2.5 min (80 atoms, 10 k-points, cell with vacuum) on 16 vCPUs (AMD EPYC), summing to 12 min.", "r²SCAN+rVV10 single point, 2 runs: 29 s (20 atoms, 9 k-points, cell with vacuum) and 52 s (10 atoms, 160 k-points) on 4 vCPUs (AMD EPYC).", "r²SCAN+rVV10 relaxation in a fixed cell, 6 runs (cell with vacuum): from 30 s (20 atoms, 16 k-points, 6 steps) to 4.3 min (80 atoms, 8 k-points, 7 steps) on 16 vCPUs (AMD EPYC), summing to 13 min.", "r²SCAN+rVV10 single point with band energies, 3 runs (cell with vacuum): from 81 s (40 atoms, 25 k-points, bands at 20 k-points) to 5.8 min (80 atoms, 7 k-points, bands at 15 k-points) on 16 vCPUs (AMD EPYC), summing to 12 min.", "r²SCAN+rVV10 single point with band energies, 2 runs (10 atoms, bands at 1 k-point): 12 s (49 k-points) and 15 s (81 k-points) on 4 vCPUs (AMD EPYC).", "HSE06 single point with band energies (10 atoms, 49 k-points, bands at 1 k-point): 56 s on 16 vCPUs (AMD EPYC).", "HSE06 single point (20 atoms, 9 k-points, cell with vacuum): 7.0 min on 16 vCPUs (AMD EPYC).", "HSE06 single point, 2 runs (50 atoms, cell with vacuum): 32 min (4 k-points) and 93 min (3 k-points) on 32 vCPUs (AMD EPYC).", "Together these used 80 vCPU-hours.", "These runs were for 3 cuts of its faces together."]}}